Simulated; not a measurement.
{"fragment": "Al(C2H5)3F", "formula": "AlC6H15F", "face": "Al₃Ti(110)", "about": "Part of a network of reactions for the thermal atomic layer deposition of Al3Ti on itself. The slab was cut from the crystal at rev-vdW-DF2's lattice (a = 3.833, c = 8.610 Å), and is 8.1 Å thick, with its lowest 57% of atoms held and Al outermost. In rev-vdW-DF2 it had the lowest surface energy of 23 endings of 9 low-index faces that aren't polar, each in its smallest cell, at chemical potentials midway between those of the film's equilibria with its two neighbouring solids. In rev-vdW-DF2's tests of this slab with Cl, CO and an adatom, a finer k-mesh than the energies' moved an energy of adsorption by up to 0.03 eV (1.9%), a wider cell (where the site was the same) by 0.007 eV (0.5%), and more held layers by 0.07 eV (4.5%), where the percentages are of those energies' mean size.", "method": "Plane-wave PAW DFT. rev-vdW-DF2 made the structures and vibrations, from starts that learned potentials proposed, and r²SCAN+rVV10, optB88-vdW and RPBE are single points on those structures. optB88-vdW is close kin to rev-vdW-DF2, so their agreement shows little, and RPBE has no dispersion, so it binds large fragments too weakly. A star marks what is adsorbed. Each fragment is alone in its cell on a clean face, where a film that grows is crowded and rough. Energies are electronic, with no zero-point energy unless they say so. The slab is Al66Ti18, with its lowest 48 atoms held, in a cell of 1.40 nm² by 27.5 Å, with a dipole correction. Its k-mesh is 2×2 shifted for structures and 3×3 shifted for energies, which are extrapolated from a Gaussian smearing of 0.2 eV. Each energy had a search for lower electronic states. rev-vdW-DF2's also tested for a magnet, and the other methods have spin only where it found one. Free molecules and solids were relaxed in rev-vdW-DF2 too, in cells and meshes of their own, and each method has one cutoff for them and the slab. Atoms count as bonded within 1.22 times the sum of their covalent radii plus 0.1 Å, and hollows of different stacking aren't told apart. Wavenumbers are with the slab held still, so by the reduced mass the stretch of a bond to one of its atoms is too low, by up to about half where that atom is much the lighter.", "search": "The learned potential PET-MAD relaxed 112 starts, which were made by docking it at random sites. It then tried 96 changes to the lowest. Another learned potential relaxed 144 more starts. DFT relaxed 5 of the proposed structures.", "known_errors": ["Against 9 binding energies of H, O and small molecules on Ru, Rh and Ir, derived from measurements, the mean absolute error was 0.33 eV (29% of the mean size) in rev-vdW-DF2, 0.49 (43%) in r²SCAN+rVV10, 0.33 (29%) in optB88-vdW and 0.29 (25%) in RPBE. In rev-vdW-DF2, all of them were too strong. RPBE's error is mostly that of NH₃ and two alkanes, which it binds too weakly or not at all. In rev-vdW-DF2, 7 differences between them of over 0.2 eV (0.61 on average) were 25% off, and 100% had the right sign. So rev-vdW-DF2 missed our pass mark (0.2 eV and 25%, with differences under 50% off and 85% right in sign). Trends between faces are barely tested. No measured case had a halogen, a precursor or a large ligand, or was on Mo or a compound.", "In all 26 whole reactions that were checked against tabulated enthalpies (of metal halides, carbonyls and RuO₄), all four methods put the way from the gaseous precursor to the film too far uphill, by a mean 1.6 to 1.9 eV a molecule (47% to 57% of the mean size). Their spread doesn't show this error, and how it's shared among the steps is unknown.", "A random 75 early fragments were searched again, about three times as hard and from another seed. In rev-vdW-DF2 that found a state over 0.1 eV lower (3% of a mean formation energy) in 6 of them, by at most 0.8 eV. The larger ones among them had had about 50 to 65 starts on PET-MAD, where later ones have 112."], "first_starts_that_became_something_else_on_PET-MAD": {"Al(C2H5)2F* + C2H5*": 19, "Al(C2H5)2* + C2H5* + F*": 3, "Al(C2H5)F* + 2 C2H5*": 3}, "formation_energy_eV": {"reaction": "Al(solid) + 6 CH4(g) + HF(g) → Al(C2H5)3F* + 5 H2(g)", "rev-vdW-DF2": 1.53, "r²SCAN+rVV10": 1.85, "optB88-vdW": 1.07, "RPBE": 3.32, "range": "2.25 eV, 116% of their mean size (0.78 eV without RPBE)", "signs": "agree"}, "in_rev-vdW-DF2": {"bonded": "F to 1 Al", "bonds_to_the_slab_Å": {"F23–Al(s)": [1.83]}, "own_bonds_Å": {"Al1–C2": 2.04, "C2–C5": 1.52, "Al1–C9": 1.98, "C9–C12": 1.54, "Al1–C16": 1.98, "C16–C19": 1.54, "Al1–F23": 1.89}, "bader_charge_e": -0.97, "bader_charges_e": {"Al1": 2.32, "C2": -0.62, "C5": 0.03, "C9": -0.64, "C12": 0.03, "C16": -0.64, "C19": 0.03, "F23": -0.95}, "work_function_eV": {"clean": 4.3, "with_it": 4.58}, "largest_move_of_a_slab_atom_Å": 0.16, "poses_and_their_eV_above_it_on_the_structures_mesh": [["F to 1 Al", 0.0], ["F to 1 Al", 0.02]], "structure_Å": "Al1 0.00 0.00 3.60; C2 -1.78 -0.02 2.61; H3 -1.69 -0.97 2.03; H4 -1.60 0.88 1.97; C5 -3.12 0.08 3.33; H6 -3.16 0.97 3.97; H7 -3.28 -0.80 3.98; H8 -3.99 0.13 2.65; C9 0.50 -1.70 4.47; H10 -0.11 -1.84 5.38; H11 1.54 -1.63 4.84; C12 0.37 -2.95 3.58; H13 1.00 -2.86 2.68; H14 -0.67 -3.08 3.22; H15 0.65 -3.88 4.09; C16 0.40 1.77 4.40; H17 -0.14 1.87 5.35; H18 1.47 1.81 4.67; C19 0.06 2.96 3.49; H20 -1.01 2.99 3.23; H21 0.31 3.94 3.94; H22 0.62 2.90 2.53; F23 0.98 -0.01 1.98; Al(s) 0.91 0.00 0.16"}, "run_times": ["a search for a fragment's poses with the learned potential PET-MAD (107 atoms): 1,175 s on 16 vCPUs (Intel Xeon).", "relaxations with a learned potential, and not DFT (107 atoms): 37 s on one shared H100.", "rev-vdW-DF2 relaxation of a slab, 6 runs (84 to 107 atoms): 22 to 383 s each on 16 vCPUs (AMD EPYC, Intel Xeon).", "rev-vdW-DF2 single point on a slab, with a search for lower electronic states, 3 runs (84 to 107 atoms): 15 to 220 s each on 16 vCPUs (AMD EPYC).", "r²SCAN+rVV10 single point on a slab, with a search for lower electronic states, 2 runs (84 to 107 atoms): 85 to 291 s each on 16 vCPUs (AMD EPYC, Intel Xeon).", "optB88-vdW single point on a slab, with a search for lower electronic states, 2 runs (84 to 107 atoms): 29 to 107 s each on 16 vCPUs (AMD EPYC, Intel Xeon).", "RPBE single point on a slab, with a search for lower electronic states, 2 runs (84 to 107 atoms): 21 to 37 s each on 16 vCPUs (AMD EPYC).", "rev-vdW-DF2 force constants of an adsorbate by finite differences in the DFT code, 4 runs (107 atoms): 474 to 862 s each on 16 vCPUs (AMD EPYC, Intel Xeon)."]}